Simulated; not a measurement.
{"series": "Ru(acac)2* → Ru(CH3C(O)CC(CH3)O)(acac)* + H* (acac is acetylacetonate, C5H7O2), on the clean faces of conductors", "what_changes": "the face", "about": "These values are gathered from the members' own records, and the series may have further members that aren't given here. A pair of members is compared in the methods that have both. The methods disagree on it if two put it in opposite orders, each by more than any stated margin, and it's otherwise too close to tell if one is within that margin. Signs are counted likewise. A percentage is null where the mean size is within the margin. Agreement between methods doesn't show that they're right.", "quantities": [{"quantity": "the reaction's energy, in eV", "methods_and_checks": ["Plane-wave PAW DFT. rev-vdW-DF2 made the structures and vibrations, from starts that learned potentials proposed, and r²SCAN+rVV10, optB88-vdW and RPBE are single points on those structures. optB88-vdW is close kin to rev-vdW-DF2, so their agreement shows little, and RPBE has no dispersion, so it binds large fragments too weakly. A star marks what is adsorbed. Each fragment is alone in its cell on a clean face, where a film that grows is crowded and rough. Energies are electronic, with no zero-point energy unless they say so. Against 9 binding energies of H, O and small molecules on Ru, Rh and Ir, derived from measurements, the mean absolute error was 0.33 eV (29% of the mean size) in rev-vdW-DF2, 0.49 (43%) in r²SCAN+rVV10, 0.33 (29%) in optB88-vdW and 0.29 (25%) in RPBE. In rev-vdW-DF2, all of them were too strong. RPBE's error is mostly that of NH₃ and two alkanes, which it binds too weakly or not at all. In rev-vdW-DF2, 7 differences between them of over 0.2 eV (0.61 on average) were 25% off, and 100% had the right sign. So rev-vdW-DF2 missed our pass mark (0.2 eV and 25%, with differences under 50% off and 85% right in sign). Trends between faces are barely tested. No measured case had a halogen, a precursor or a large ligand, or was on Mo or a compound. In all 26 whole reactions that were checked against tabulated enthalpies (of metal halides, carbonyls and RuO₄), all four methods put the way from the gaseous precursor to the film too far uphill, by a mean 1.6 to 1.9 eV a molecule (47% to 57% of the mean size). Their spread doesn't show this error, and how it's shared among the steps is unknown."], "members": [{"member": "CsCl-type RuSi(110)", "rev-vdW-DF2": 0.18, "r²SCAN+rVV10": 0.31, "optB88-vdW": 0.23, "RPBE": 0.49}, {"member": "RuAl(100)", "rev-vdW-DF2": -0.07, "r²SCAN+rVV10": 0.13, "optB88-vdW": -0.09, "RPBE": -0.15}], "agreement": {"margin": 0.05, "all methods but RPBE": {"on_each_member's_sign": {"agree": 1, "disagree": 1}, "on_each_pair's_order": {"agree": 1, "disagree": 0}}, "all methods": {"on_each_member's_sign": {"agree": 1, "disagree": 1}, "on_each_pair's_order": {"agree": 1, "disagree": 0}}, "r²SCAN+rVV10 against rev-vdW-DF2": {"on_each_member's_sign": {"agree": 1, "disagree": 1}, "on_each_pair's_order": {"agree": 1, "disagree": 0}, "mean_difference": 0.165, "mean_absolute_difference_as_percent_of_the_mean_size": 132.0, "mean_absolute_difference_in_changes_between_members_as_percent_of_their_mean_size": 28.0}, "optB88-vdW against rev-vdW-DF2": {"on_each_member's_sign": {"agree": 2, "disagree": 0}, "on_each_pair's_order": {"agree": 1, "disagree": 0}, "mean_difference": 0.015, "mean_absolute_difference_as_percent_of_the_mean_size": 28.0, "mean_absolute_difference_in_changes_between_members_as_percent_of_their_mean_size": 28.0}, "RPBE against rev-vdW-DF2": {"on_each_member's_sign": {"agree": 2, "disagree": 0}, "on_each_pair's_order": {"agree": 1, "disagree": 0}, "mean_difference": 0.115, "mean_absolute_difference_as_percent_of_the_mean_size": 156.0, "mean_absolute_difference_in_changes_between_members_as_percent_of_their_mean_size": 156.0}}}, {"quantity": "the barrier, as the rise from the reactants to the highest of them, the top and the products, in eV", "methods_and_checks": ["Plane-wave PAW DFT. rev-vdW-DF2 made the structures and vibrations, from starts that learned potentials proposed, and r²SCAN+rVV10, optB88-vdW and RPBE are single points on those structures. optB88-vdW is close kin to rev-vdW-DF2, so their agreement shows little, and RPBE has no dispersion, so it binds large fragments too weakly. A star marks what is adsorbed. Each fragment is alone in its cell on a clean face, where a film that grows is crowded and rough. Energies are electronic, with no zero-point energy unless they say so. Against 15 barriers of small molecules on Ru, Rh, Ir and NiAl, derived from measurements (three are those of functionals that match molecular beams, one of them RPBE), the mean absolute error was 0.41 eV (46% of the mean size) in rev-vdW-DF2, 0.50 (55%) in r²SCAN+rVV10, 0.35 (39%) in optB88-vdW and 0.16 (18%) in RPBE. On average rev-vdW-DF2 put the 7 from the gas 0.56 eV (77%) too low, the 5 splittings on the surface 0.29 eV (31%) too low and the 3 recombinations 0.28 eV (22%) too high. In rev-vdW-DF2, 29 differences between them of over 0.2 eV (0.87 on average) were 58% off, and 86% had the right sign. So rev-vdW-DF2 missed our pass mark (0.2 eV and 25%, with differences under 50% off and 85% right in sign). RPBE met it. Trends between faces are barely tested. No measured case had a halogen, a precursor or a large ligand, or was on Mo or a silicide. In all 26 whole reactions that were checked against tabulated enthalpies (of metal halides, carbonyls and RuO₄), all four methods put the way from the gaseous precursor to the film too far uphill, by a mean 1.6 to 1.9 eV a molecule (47% to 57% of the mean size). Their spread doesn't show this error, and how it's shared among the steps is unknown."], "members": [{"member": "CsCl-type RuSi(110)", "rev-vdW-DF2": 2.02, "r²SCAN+rVV10": 2.14, "optB88-vdW": 2.2, "RPBE": 2.15}, {"member": "RuAl(100)", "rev-vdW-DF2": 1.96, "r²SCAN+rVV10": 2.14, "optB88-vdW": 2.06, "RPBE": 1.91}], "agreement": {"margin": 0.05, "all methods but RPBE": {"on_each_member's_sign": {"agree": 2, "disagree": 0}, "on_each_pair's_order": {"agree": 0, "disagree": 0, "too_close_to_tell": 1}}, "all methods": {"on_each_member's_sign": {"agree": 2, "disagree": 0}, "on_each_pair's_order": {"agree": 0, "disagree": 0, "too_close_to_tell": 1}}, "r²SCAN+rVV10 against rev-vdW-DF2": {"on_each_member's_sign": {"agree": 2, "disagree": 0}, "on_each_pair's_order": {"agree": 0, "disagree": 0, "too_close_to_tell": 1}, "mean_difference": 0.15, "mean_absolute_difference_as_percent_of_the_mean_size": 7.5, "mean_absolute_difference_in_changes_between_members_as_percent_of_their_mean_size": 100.0}, "optB88-vdW against rev-vdW-DF2": {"on_each_member's_sign": {"agree": 2, "disagree": 0}, "on_each_pair's_order": {"agree": 1, "disagree": 0}, "mean_difference": 0.14, "mean_absolute_difference_as_percent_of_the_mean_size": 7.0, "mean_absolute_difference_in_changes_between_members_as_percent_of_their_mean_size": 133.3}, "RPBE against rev-vdW-DF2": {"on_each_member's_sign": {"agree": 2, "disagree": 0}, "on_each_pair's_order": {"agree": 1, "disagree": 0}, "mean_difference": 0.04, "mean_absolute_difference_as_percent_of_the_mean_size": 4.5, "mean_absolute_difference_in_changes_between_members_as_percent_of_their_mean_size": 300.0}}}]}